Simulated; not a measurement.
{"formula": "SrCaMnSe3", "space_group": "Cmcm", "property": "effective masses", "method": {"name": "r²SCAN+rVV10 without spin–orbit coupling or phonons, as the bare bands' conductivity masses, averaged over each edge's carriers at 300 K", "program": "The DFT code and BoltzTraP2 26.3.1", "known_error": "We have no test on magnets or on bands as narrow as its holes', whose masses depend strongly on the functional, and whose real carriers often hop as small polarons."}, "notes": ["A carrier's mass is the harmonic mean over directions.", "The distance to the next band is the least at one k-point, among the states within 0.1 eV of the edge.", "The masses are averaged over magnetic domains.", "The moments are held in their order, which a real crystal may have lost at 300 K. Another order, even of nearly the same energy, can halve or double a heavy mass.", "The remaining notes are on the crystal's structure and ground state.", "Without a U, the gap in r²SCAN+rVV10 of a compound with moments on an open d shell can be several times too narrow.", "r²SCAN+rVV10 can choose the wrong magnetic order, or give one to a crystal that really has none."], "values": {"electron_mass_mₑ": 0.64, "electron_masses_by_direction_mₑ": {"along a": 0.46, "along b": 0.77, "along c": 0.85}, "electron_density_of_states_mass_mₑ": 0.64, "effective_density_of_conduction_states_at_300_K_per_cm3": 1.3e+19, "distance_to_the_next_conduction_band_of_its_spin_eV": 0.32, "hole_mass_mₑ": 3.4, "hole_masses_by_direction_mₑ": {"along c": 1.8, "along b": 3.6, "along a": 15}, "hole_density_of_states_mass_mₑ": 6.8, "effective_density_of_valence_states_at_300_K_per_cm3": 4.5e+20, "distance_to_the_next_valence_band_of_its_spin_eV": 0.0}, "structure": {"cell": {"a": 4.171, "b": 13.65, "c": 11.002}, "sites": [["Sr", "4c", 0, 0.2458, 0.25], ["Ca", "4a", 0, 0, 0], ["Mn", "4c", 0, 0.5268, 0.25], ["Se", "4c", 0, 0.9198, 0.25], ["Se", "8f", 0, 0.3598, 0.5739]], "relaxed_in": "r²SCAN+rVV10", "starting_structure": "a calculated one from the Open Quantum Materials Database"}, "ground_state": {"method": "r²SCAN+rVV10", "program": "dft", "energy_above_hull_meV_per_atom": 58, "magnetic_order": "antiferromagnetic"}, "notes_on_the_results": {"notes": ["The magnetic cell is twice as large as the crystal's primitive cell. That folds the bands, so the next band can be the same one, brought from another wavevector."]}, "run_times": {"this_property": ["r²SCAN+rVV10 single point with band energies, 7 runs (24 atoms, 72 k-points, spin-polarised): from 24 s (bands at 1 k-point) to 3.1 min (bands at 320 k-points) on 16 vCPUs (AMD EPYC), summing to 13 min.", "BoltzTraP2, band interpolation and Boltzmann transport (24 atoms, 16 bands, 595 irreducible k-points): 15 s on 4 vCPUs (Intel Xeon).", "Together these used 3.5 vCPU-hours."]}}